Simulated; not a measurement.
{"material": "amorphous SiO₂/largely crystalline HfO₂ with an oxide layer of 75% Y and 25% Ge", "family": "dipole layers between amorphous silica and largely crystalline hafnia", "design": {"dopant": "Y", "codopant": "Ge", "share": 25}, "added_cations_1e14_per_cm2": {"Ge": 1.81, "Y": 5.44}, "method": "Learned potentials made this structure. NEP89 quenched the two films, and PET-MAD relaxed them, and then, with every mass set to 25 u, melted the middle of the stack at 5000 K, held it at 3200 K for 4.5 ps, cooled it to 1400 K in 9 ps and then to 100 K, and relaxed it. r²SCAN at 500 eV (PAW, Γ point, dipole correction) then relaxed it for up to 12 steps, towards 0.12 eV/Å. Atoms tagged 0 stayed where the potentials put them, and those tagged 2 moved as one body. The undoped stacks' and crystalline oxides' values were calculated beforehand in the DFT code, with the same PAW files. A threshold shift is the vacuum step of a blank, which is the same stack with a layer of HfO₂, less this stack's.", "check_against_measurements": "This method missed its check: for six elements, differences between mean shifts were 0.32 V off, where 0.25 was allowed and predicting no change gives 0.44. That supports a large change's direction, and not its size. The other quantities are unchecked. No measured shift was compared for Ge. Measured with Y alone, in other stacks: −0.14 V for 0.1 nm of its oxide, and −0.22 V for 0.7 nm (Zheng et al., IEEE Transactions on Electron Devices, 2022).", "limits": "There is no silicon channel, gate metal or fixed charge, and the layer was put at the interface by hand. The potentials have no explicit long-range electrostatics. PET-MAD's energies favour large dipoles more than r²SCAN's do, so it probably exaggerates differences between layers. The slab's free faces can set its gap. The melt's height is fixed by an assumed volume for each oxide, which the added thickness mostly repeats.", "note": "This is one small glass. Its step scatters from glass to glass by 0.6 to 1.2 V, depending on the layer, so only the mean of many is a prediction. A state's shares are as the DFT code divides it among the atoms, and another division would give other shares.", "zero_of_the_shifts": "The blank only adds HfO₂ to HfO₂, which should shift nothing, yet its vacuum step lies 0.26 ± 0.05 V from that of the stack with no layer, for an unknown cause. So the zero of these shifts is unsure by about that much, and those from the blank were mostly more negative than the measured ones.", "threshold_shift_of_all_cells_V": {"mean": -0.322, "standard_error": 0.075, "cells": 128, "mean_from_the_stack_with_no_layer": -0.057}, "r2SCAN": {"vacuum_step_hafnia_less_silica_eV": -1.626, "slab_gap_eV": 4.384, "highest_filled_state_shares": {"O": 0.94, "Si": 0.0, "Hf": 0.06, "Y": 0.0, "Ge": 0.0}, "lowest_empty_state_shares": {"O": 0.39, "Si": 0.0, "Hf": 0.6, "Y": 0.0, "Ge": 0.0}, "threshold_shift_V": -0.198, "largest_force_left_eV_per_angstrom": 0.101, "dopants": {"Ge": {"effective_coordination_number": 3.97, "oxygen_bond_angstrom": 1.759, "share_of_its_oxygens_on_Si": 0.12, "share_of_its_oxygens_on_Hf": 0.75}, "Y": {"effective_coordination_number": 5.36, "oxygen_bond_angstrom": 2.28, "share_of_its_oxygens_on_Si": 0.24, "share_of_its_oxygens_on_Hf": 0.68}}, "Si_O_Si_bridges": 44, "oxygens_on_one_Si": 8, "O_O_bonds": 0}, "structure_from_the_learned_potentials": {"cell_angstrom": [10.5, 10.5, 29.0], "elements": "O Si O O O O O O Si Si O O O Si O O O Si O O Si O O O Si Si O Si Si Si Si O O O O O O Si Si O Si O Si O O O O O Si Si O O O Si O O O Si O O Si O Si O O Si Si O O O O O Hf O O O Hf O O O O O O O O O Hf O Hf O O O O O O O Hf O O O O O Hf O Hf O O O Hf O Hf Hf Hf O O O Hf O Hf Hf O O O Hf Hf O Hf O Hf O O Hf O O O Hf O Hf Hf Hf O Hf O O Y O Y O O O Y O O Ge O O Y O Ge Y O O O O Y", "tags": "110000110001111101010001101100011000100010010101110001001001010101101000212111222211222212122122111221111212222212121111211221222122111112122111111111111111111111111", "positions_angstrom": [[9.582, 4.338, 11.992], [0.809, 1.119, 9.335], [7.84, 9.416, 5.66], [8.157, 5.403, 7.45], [1.144, 0.239, 5.907], [3.814, 4.537, 5.648], [6.924, 8.789, 10.289], [6.584, 0.826, 9.77], [5.002, 1.686, 6.182], [2.759, 5.348, 6.61], [5.724, 2.92, 5.437], [3.49, 3.743, 14.095], [4.398, 9.7, 10.025], [2.006, 7.754, 15.308], [6.394, 4.149, 12.194], [2.391, 5.956, 12.965], [7.448, 3.324, 8.958], [9.563, 5.732, 11.123], [1.737, 1.59, 8.029], [3.55, 7.31, 15.151], [8.158, 5.497, 5.822], [0.932, 2.723, 5.709], [3.029, 6.828, 6.029], [9.462, 5.151, 9.624], [8.277, 8.361, 11.101], [9.995, 9.21, 8.712], [9.604, 8.652, 10.17], [0.017, 2.926, 11.93], [6.322, 9.556, 6.226], [4.019, 7.942, 6.644], [8.679, 4.283, 8.5], [5.342, 5.582, 9.991], [8.3, 6.716, 11.386], [1.177, 5.092, 6.509], [6.14, 9.698, 7.844], [0.122, 8.522, 5.664], [9.636, 2.056, 12.95], [4.744, 5.787, 8.506], [5.435, 4.437, 5.891], [9.903, 0.354, 8.762], [5.282, 4.285, 11.041], [5.652, 0.36, 5.566], [0.051, 3.935, 6.287], [3.755, 4.32, 11.572], [9.838, 3.474, 7.682], [5.196, 2.97, 10.096], [8.956, 8.503, 7.7], [1.793, 0.081, 10.15], [3.024, 9.844, 10.967], [6.207, 2.254, 9.093], [4.578, 7.365, 8.081], [5.369, 8.294, 5.812], [9.338, 4.465, 5.333], [1.626, 7.27, 12.381], [8.583, 6.984, 5.422], [2.973, 9.179, 6.554], [0.308, 2.273, 10.428], [1.333, 9.26, 6.511], [5.412, 1.902, 7.728], [1.47, 3.404, 12.516], [9.041, 8.372, 6.078], [4.882, 2.267, 16.022], [1.845, 1.586, 6.409], [8.208, 1.683, 15.568], [5.596, 4.886, 7.453], [2.746, 4.38, 12.797], [5.962, 9.836, 9.48], [3.397, 1.702, 6.0], [8.454, 9.01, 12.552], [3.217, 5.222, 8.193], [0.969, 8.95, 8.067], [6.674, 5.241, 5.192], [6.45, 7.762, 23.381], [3.866, 0.786, 18.15], [10.406, 6.023, 23.755], [3.064, 3.626, 17.537], [5.202, 8.168, 15.992], [9.122, 2.515, 20.218], [2.348, 9.52, 23.802], [5.153, 9.511, 23.751], [2.667, 4.264, 21.978], [10.448, 4.275, 21.791], [4.054, 9.57, 20.089], [5.438, 5.005, 17.85], [2.349, 6.014, 23.796], [7.923, 0.765, 21.99], [6.449, 0.763, 23.378], [7.595, 9.516, 23.808], [9.923, 4.293, 19.516], [10.454, 0.766, 21.794], [9.52, 9.536, 16.075], [10.399, 2.527, 23.745], [2.673, 0.764, 21.987], [1.167, 7.997, 13.849], [5.204, 7.756, 21.793], [7.926, 7.769, 21.997], [6.461, 0.486, 15.405], [1.267, 6.448, 15.979], [9.269, 1.331, 17.972], [5.196, 4.261, 21.785], [2.343, 2.519, 23.797], [6.602, 9.606, 19.653], [10.459, 1.04, 19.658], [9.6, 9.522, 19.894], [2.642, 4.138, 19.486], [10.456, 7.78, 21.802], [6.084, 1.519, 13.743], [7.92, 4.27, 21.985], [3.787, 6.014, 22.268], [7.59, 2.516, 23.796], [9.038, 6.019, 22.281], [1.199, 4.268, 23.374], [5.495, 7.931, 19.56], [5.202, 0.758, 21.79], [6.665, 0.59, 17.479], [5.152, 6.007, 23.747], [5.36, 0.758, 19.602], [1.832, 8.322, 19.354], [0.178, 7.457, 19.776], [7.236, 5.759, 17.072], [5.148, 2.514, 23.744], [1.168, 0.388, 18.185], [7.055, 3.948, 15.985], [1.205, 7.769, 23.385], [1.2, 0.768, 23.379], [6.779, 7.719, 17.685], [3.789, 9.515, 22.273], [7.595, 6.012, 23.806], [9.033, 2.52, 22.271], [6.578, 6.308, 19.977], [10.405, 9.527, 23.766], [3.783, 2.515, 22.267], [3.979, 5.629, 20.077], [5.964, 6.327, 15.554], [8.865, 6.303, 15.739], [7.611, 2.497, 17.471], [4.325, 8.239, 17.819], [6.445, 4.264, 23.373], [2.702, 9.496, 18.156], [9.042, 9.52, 22.285], [2.674, 7.767, 21.99], [5.868, 4.519, 19.76], [3.95, 2.684, 20.166], [9.235, 6.026, 20.252], [0.088, 0.816, 16.221], [10.299, 4.514, 17.465], [3.824, 1.363, 13.943], [3.325, 0.205, 12.285], [7.94, 4.352, 18.514], [0.376, 6.621, 11.556], [8.268, 9.368, 18.013], [1.051, 2.848, 19.589], [2.455, 8.333, 11.473], [3.399, 1.987, 16.947], [2.24, 1.476, 15.739], [4.627, 10.083, 15.355], [8.87, 8.268, 14.478], [6.982, 9.043, 15.264], [10.284, 6.109, 16.797], [4.665, 4.547, 15.811], [1.158, 5.586, 19.551], [6.38, 2.476, 19.208], [9.781, 7.377, 17.957], [1.908, 9.033, 16.297], [7.702, 2.999, 13.59]]}, "structure_after_r2SCAN": {"cell_angstrom": [10.5, 10.5, 29.0], "elements": "O Si O O O O O O Si Si O O O Si O O O Si O O Si O O O Si Si O Si Si Si Si O O O O O O Si Si O Si O Si O O O O O Si Si O O O Si O O O Si O O Si O Si O O Si Si O O O O O Hf O O O Hf O O O O O O O O O Hf O Hf O O O O O O O Hf O O O O O Hf O Hf O O O Hf O Hf Hf Hf O O O Hf O Hf Hf O O O Hf Hf O Hf O Hf O O Hf O O O Hf O Hf Hf Hf O Hf O O Y O Y O O O Y O O Ge O O Y O Ge Y O O O O Y", "tags": "110000110001111101010001101100011000100010010101110001001001010101101000212111222211222212122122111221111212222212121111211221222122111112122111111111111111111111111", "positions_angstrom": [[9.391, 4.292, 11.924], [0.773, 1.15, 9.304], [7.84, 9.416, 5.66], [8.157, 5.403, 7.45], [1.144, 0.239, 5.907], [3.814, 4.537, 5.648], [6.859, 8.72, 10.201], [6.617, 0.799, 9.751], [5.002, 1.686, 6.182], [2.759, 5.348, 6.61], [5.724, 2.92, 5.437], [3.48, 3.872, 13.756], [4.369, 9.74, 9.884], [2.15, 7.839, 14.911], [6.138, 4.396, 12.283], [2.527, 6.101, 12.656], [7.448, 3.324, 8.958], [9.48, 5.74, 11.105], [1.737, 1.59, 8.029], [3.691, 7.407, 14.704], [8.158, 5.497, 5.822], [0.932, 2.723, 5.709], [3.029, 6.828, 6.029], [9.419, 5.183, 9.608], [8.223, 8.39, 11.012], [9.995, 9.21, 8.712], [9.597, 8.606, 10.139], [-0.007, 2.965, 11.877], [6.322, 9.556, 6.226], [4.019, 7.942, 6.644], [8.679, 4.283, 8.5], [5.391, 5.61, 9.959], [8.275, 6.771, 11.428], [1.177, 5.092, 6.509], [6.14, 9.698, 7.844], [0.122, 8.522, 5.664], [9.859, 2.111, 13.072], [4.744, 5.787, 8.506], [5.435, 4.437, 5.891], [9.903, 0.354, 8.762], [5.21, 4.336, 10.987], [5.652, 0.36, 5.566], [0.051, 3.935, 6.287], [3.604, 4.288, 11.209], [9.838, 3.474, 7.682], [5.296, 2.94, 10.168], [8.956, 8.503, 7.7], [1.747, 0.127, 10.097], [2.992, 9.834, 10.797], [6.231, 2.23, 9.09], [4.578, 7.365, 8.081], [5.369, 8.294, 5.812], [9.338, 4.465, 5.333], [1.623, 7.313, 12.1], [8.583, 6.984, 5.422], [2.973, 9.179, 6.554], [0.225, 2.288, 10.392], [1.333, 9.26, 6.511], [5.412, 1.902, 7.728], [1.368, 3.662, 12.313], [9.041, 8.372, 6.078], [4.978, 2.501, 15.514], [1.845, 1.586, 6.409], [8.194, 1.922, 15.157], [5.596, 4.886, 7.453], [2.715, 4.51, 12.508], [5.948, 9.835, 9.442], [3.397, 1.702, 6.0], [8.38, 9.229, 12.343], [3.217, 5.222, 8.193], [0.969, 8.95, 8.067], [6.674, 5.241, 5.192], [6.45, 8.084, 22.742], [3.912, 1.092, 17.576], [10.406, 6.346, 23.115], [3.104, 3.944, 16.917], [5.318, 8.384, 15.516], [9.134, 2.813, 19.579], [2.348, 9.842, 23.163], [5.152, 9.833, 23.112], [2.666, 4.587, 21.339], [10.447, 4.598, 21.152], [4.075, 9.883, 19.476], [5.512, 5.333, 17.222], [2.348, 6.336, 23.156], [7.922, 1.088, 21.351], [6.448, 1.085, 22.739], [7.594, 9.838, 23.168], [9.939, 4.594, 18.947], [10.453, 1.089, 21.155], [9.715, 9.904, 15.574], [10.398, 2.849, 23.106], [2.672, 1.087, 21.347], [1.209, 8.096, 13.515], [5.203, 8.079, 21.154], [7.925, 8.092, 21.358], [6.489, 0.736, 14.976], [1.449, 6.508, 15.573], [9.308, 1.606, 17.394], [5.196, 4.584, 21.146], [2.342, 2.841, 23.157], [6.645, 9.842, 19.102], [10.527, 1.347, 19.014], [9.628, 9.803, 19.233], [2.638, 4.48, 18.832], [10.455, 8.103, 21.163], [6.18, 1.693, 13.275], [7.919, 4.593, 21.346], [3.786, 6.336, 21.629], [7.589, 2.838, 23.157], [9.037, 6.342, 21.642], [1.198, 4.59, 22.735], [5.526, 8.175, 18.994], [5.201, 1.08, 21.151], [6.672, 0.892, 17.059], [5.151, 6.329, 23.107], [5.434, 0.998, 18.975], [1.825, 8.647, 18.801], [0.146, 7.798, 19.116], [7.368, 6.067, 16.535], [5.147, 2.837, 23.104], [1.241, 0.722, 17.576], [7.146, 4.198, 15.471], [1.204, 8.092, 22.745], [1.199, 1.091, 22.74], [6.821, 7.944, 17.185], [3.788, 9.837, 21.634], [7.594, 6.335, 23.166], [9.032, 2.842, 21.632], [6.589, 6.558, 19.453], [10.404, 9.85, 23.126], [3.783, 2.838, 21.628], [3.977, 5.98, 19.434], [6.19, 6.626, 14.964], [9.016, 6.413, 15.094], [7.658, 2.791, 17.04], [4.374, 8.511, 17.278], [6.444, 4.586, 22.734], [2.736, 9.803, 17.607], [9.041, 9.842, 21.646], [2.673, 8.089, 21.35], [5.843, 4.802, 19.153], [3.957, 3.078, 19.53], [9.247, 6.351, 19.626], [0.044, 1.292, 15.499], [10.284, 4.607, 16.862], [3.917, 1.537, 13.498], [3.296, 0.107, 12.147], [7.958, 4.656, 17.988], [0.34, 6.542, 11.461], [8.283, 9.7, 17.387], [1.087, 3.162, 19.02], [2.397, 8.308, 11.103], [3.44, 2.301, 16.385], [2.316, 1.696, 15.187], [4.728, 10.249, 14.847], [9.053, 8.501, 14.159], [7.181, 9.351, 15.05], [10.381, 6.211, 16.221], [4.844, 4.856, 15.178], [1.138, 5.913, 18.846], [6.406, 2.78, 18.71], [9.755, 7.532, 17.274], [2.028, 9.131, 15.835], [7.719, 3.273, 13.4]]}, "run_times": ["melt and quench of 2 cells with the learned potential PET-MAD, 64 runs (165 atoms): 2,286 to 6,324 s each on 4 vCPUs (AMD EPYC, Intel Xeon).", "r²SCAN relaxation, 128 runs (165 atoms): 93 to 1,275 s each on 16 vCPUs (AMD EPYC, Intel Xeon).", "HSE06 single point, 4 runs (165 atoms): 415 to 929 s each on 16 vCPUs (AMD EPYC, Intel Xeon)."]}